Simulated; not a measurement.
{"formula": "Sr2BiZrO6", "space_group": "P2_1/c", "property": "magnetic ground state among collinear orders", "method": {"name": "r²SCAN", "program": "dft", "known_error": "On oxides and halides that come out as metals without a U in our tests, it told rightly whether a magnet has a net moment or is an antiferromagnet in 25 of 44, and gave moments to 32 of 38 that have no magnetic order. Its competing phases and elements may have used any of our builds. Put on one zero, their energies agreed within 0.13 meV per atom in nine of ten, but about one magnetic run in fifty ended in another state."}, "notes": ["The values leave out spin–orbit coupling."], "caution": "Some of these results are doubtful; see the notes after them.", "values": {"magnetic_order": "none", "kind_of_order_is_decided_in_this_method": true, "net_moment_μB_per_formula_unit": 0.0, "list_of_orders": [{"order": "parallel spins", "energy_meV_per_magnetic_atom": -1.2}, {"order": "no moments", "energy_meV_per_magnetic_atom": 0}]}, "structure": {"cell": {"a": 5.871, "b": 5.99, "c": 10.209, "beta": 125.04}, "sites": [["Sr", "4e", 0.2603, 0.0437, 0.7497], ["Bi", "2a", 0, 0, 0], ["Zr", "2d", 0.5, 0, 0.5], ["O", "4e", 0.167, 0.0315, 0.2585], ["O", "4e", 0.2605, 0.6988, 0.0468], ["O", "4e", 0.3536, 0.2146, 0.05]], "relaxed_in": "r²SCAN", "starting_structure": "a calculated one from the Alexandria database"}, "ground_state": {"method": "r²SCAN", "program": "dft", "energy_above_hull_meV_per_atom": 55}, "notes_on_the_results": {"notes": ["By their coarse meshes of k-points, the list's energies can be several meV off.", "This is the lowest state found from two collinear starts. The list's distances and energies, per Bi or O atom, are from rougher runs with fewer k-points, on the structure relaxed from parallel spins. With the two compared states relaxed and with the full k-points, none of them keeps its moments.", "By the formula's charges, its Bi has a partly filled s shell, so in the real crystal those ions may split into two valences and open a gap. In our tests BaBiO₃, SrBiO₃ and BiO₂ were metals with one Bi site, but had gaps in lower forms with two."]}}